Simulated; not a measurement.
{"formula": "V3Cr3Si2", "space_group": "R32", "property": "relaxed structure and formation energy", "method": {"name": "r²SCAN", "program": "dft", "known_error": "On alloys and other crystals with few anions or none in our tests, it missed measured formation enthalpies by 0.05 eV per atom and volumes by 1.5% on average. Its competing phases and elements may have used one too. Put on one zero, their energies agreed within 0.13 meV per atom in nine of ten, but about one magnetic run in fifty ended in another state."}, "notes": ["A learned potential took the relaxation's first steps, and DFT finished it. No distortion of lower symmetry was looked for, except any that an order of spins or orbitals brings, so the crystal may be unstable against one.", "The hull is built from a list of measured and predicted phases of these elements, in the same method. Most of those were relaxed by a learned potential and then loosely by DFT, which in a few left the potential's cell as it was.", "In our tests the cohesive energies of 22 transition metals missed by 0.4 eV per atom on average, and a compound carries its elements' errors in proportion.", "The states at the Fermi level are averaged over about 0.1 eV.", "The formation energy is relative to bcc V, antiferromagnetic bcc Cr and diamond Si.", "Our list of phases has no other structure of this formula, so none was compared.", "The relaxed crystal is itself among the listed phases, one from the Materials Project.", "r²SCAN puts the magnetic metals Cr, Fe and Co too low in energy beside many of their compounds, so one that has been made can seem unstable, most of all where that element is among its competing phases. In our tests, the formation energies of CoSb, Co₂P, Zr₂Co, HfCo₂, FeGe, FeSi and Cr₃Si lay about 0.1 to 0.2 eV per atom above measured ones, but those of Pt's alloys with Cr or Fe (CrPt₃, FePt, FePt₃ and Fe₃Pt) lay about as far below."], "values": {"formation_energy_eV_per_atom": -0.393, "energy_above_hull_meV_per_atom": 5, "cohesive_energy_eV_per_atom": 4.62, "band_gap_eV": 0.0, "states_at_fermi_level_per_eV_per_atom": 0.43, "unenhanced_sommerfeld_coefficient_mJ_per_K2_per_mol_of_atoms": 1.0, "density_g_per_cm3": 6.35, "volume_Å3_per_atom": 11.93, "magnetic_order": "none", "dimensions_of_bonding": 3, "is_polar": false, "nearest_neighbours_Å": {"V–Cr": 2.29, "Cr–Si": 2.55}, "neighbours": {"V": "6 Cr (2 at 2.29 and 4 at 2.80 Å), 4 Si (2 at 2.55 and 2 at 2.56 Å) and 4 V at 2.80 Å", "Cr": "6 V (2 at 2.29 and 4 at 2.80 Å), 4 Si (2 at 2.55 and 2 at 2.56 Å) and 4 Cr at 2.80 Å", "Si": "6 Cr (3 at 2.55 and 3 at 2.56 Å) and 6 V (3 at 2.55 and 3 at 2.56 Å) [icosahedron]"}, "shortest_distances_of_other_pairs_Å": {"Si–Si": 3.95}, "lowest_mixture_of_other_formulas": [{"formula": "V5Si3", "space_group": "I4/mcm", "share_of_atoms": 0.5, "formation_energy_eV_per_atom": -0.622, "structure_is_from": "the Materials Project"}, {"formula": "VCr2Si", "space_group": "Fm-3m", "share_of_atoms": 0.25, "formation_energy_eV_per_atom": -0.346, "structure_is_by_analogy": true}, {"formula": "Cr", "share_of_atoms": 0.25}], "energy_above_that_mixture_meV_per_atom": 5}, "structure": {"cell": {"a": 6.46, "c": 7.923}, "sites": [["V", "9d", 0.7499, 0, 0], ["Cr", "9e", 0.2499, 0, 0.5], ["Si", "6c", 0, 0, 0.2509]], "relaxed_in": "r²SCAN", "before_relaxation": {"source": "a calculated one from the Materials Project", "space_group": "R32", "cell": {"a": 6.465, "c": 7.926}, "sites": [["V", "9d", 0.7497, 0, 0], ["Cr", "9e", 0.2498, 0, 0.5], ["Si", "6c", 0, 0, 0.2508]]}}, "notes_on_the_results": {"notes": ["No lower state came from starting with parallel or opposed spins."]}, "run_times": {"relaxation_and_ground_state": ["r²SCAN single point, 9 runs: from 10 s (8 atoms, 432 k-points, light settings) to 49 s (16 atoms, 6×6×6 k-mesh, spin-polarised, light settings) on 4 vCPUs (AMD EPYC), summing to 3.5 min.", "r²SCAN single point, 7 runs (spin-polarised, light settings): from 18 s (8 atoms, 500 k-points) to 46 s (16 atoms, 216 k-points) on 16 vCPUs (AMD EPYC), summing to 4.2 min.", "r²SCAN relaxation, 5 runs: from 10 s (8 atoms, 500 k-points, 5 steps) to 81 s (16 atoms, 160 k-points, spin-polarised, 9 steps) on 16 vCPUs (AMD EPYC), summing to 3.2 min.", "r²SCAN single point, 3 runs (8 atoms, spin-polarised, light settings): from 43 s (320 k-points) to 61 s (432 k-points) on 4 vCPUs (AMD EPYC), summing to 2.7 min.", "r²SCAN single point, 3 runs (16 atoms, spin-polarised, light settings): from 30 s (216 k-points) to 59 s (250 k-points) on 16 vCPUs (AMD EPYC), summing to 2.2 min.", "r²SCAN single point with band energies (8 atoms, 500 k-points, bands at 226 k-points): 30 s on 4 vCPUs (AMD EPYC).", "Together these used 3.0 vCPU-hours."]}}